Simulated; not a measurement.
{"formula": "Ta4Ni9Cu3", "space_group": "Pmm2", "property": "Bader charges", "method": {"name": "r²SCAN, with Bader's analysis of the density", "program": "our DFT code", "known_error": "In our tests on over 100 crystals, our DFT code's and VASP's mean charges of an element differed by 0.01 e in the median, and by about 0.3 e at most, in perchlorates, where our DFT code's match a calculation with all the electrons."}, "notes": ["A Bader charge is not an oxidation state: in a salt it's usually smaller, and in an alloy it also counts how the atoms share the space.", "Our own script averages the atoms' charges, and gives any maximum of the density on a bond between two like atoms of a non-metal or metalloid to those atoms.", "Electrons between the atoms, as in an electride, count as an atom's unless the density has a maximum there.", "The values leave out spin–orbit coupling."], "values": {"mean_charges_e": {"Ta": 1.34, "Ni": -0.49, "Cu": -0.31}, "mean_basin_volumes_Å3": {"Ta": 12.8, "Ni": 12.1, "Cu": 11.7}}, "structure": {"cell": {"a": 4.277, "b": 10.293, "c": 4.446}, "sites": [["Ta", "1a", 0, 0, 0], ["Ta", "1b", 0, 0.5, 0.0149], ["Ta", "2h", 0.5, 0.2451, 0.6862], ["Ni", "1c", 0.5, 0, 0.6708], ["Ni", "2g", 0, 0.1244, 0.513], ["Ni", "2g", 0, 0.3739, 0.5213], ["Ni", "2h", 0.5, 0.1231, 0.1841], ["Ni", "2h", 0.5, 0.3748, 0.1814], ["Cu", "1d", 0.5, 0.5, 0.6612], ["Cu", "2g", 0, 0.2502, 0.0395]], "relaxed_in": "r²SCAN", "starting_structure": "a calculated one from the Materials Project"}, "ground_state": {"method": "r²SCAN", "program": "our DFT code", "energy_above_hull_meV_per_atom": 24, "magnetic_order": "none"}, "run_times": {"this_property": ["Our DFT code, r²SCAN single point with Bader charges (16 atoms, 432 k-points): 34 s on 16 vCPUs (AMD EPYC)."]}}